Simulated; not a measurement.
{"formula": "AgSbBr4", "space_group": "C2/c", "property": "relaxed structure and formation energy", "method": {"name": "r²SCAN+rVV10", "program": "dft", "known_error": "On layered crystals in our tests, it missed measured formation enthalpies by 0.08 eV per atom and volumes by 1.9% on average. Its competing phases and elements may have used any of our builds. Put on one zero, their energies agreed within 0.13 meV per atom in nine of ten, but about one magnetic run in fifty ended in another state."}, "notes": ["The values with spin–orbit coupling rest on a further run, with no atom moved. All the others leave it out.", "The hull is built from a list of measured and predicted phases of these elements, in the same method. Most of those were relaxed by a learned potential and then loosely by DFT, which in a few left the potential's cell as it was.", "In our tests the cohesive energies of 22 transition metals missed by 0.4 eV per atom on average, and a compound carries its elements' errors in proportion.", "A label such as Br1 counts that element's sites, in the structure's order.", "The formation energy is relative to fcc Ag, rhombohedral Sb and solid Br₂.", "Our list of phases has no other structure of this formula, so none was compared.", "r²SCAN+rVV10 puts Cu's and Ag's filled d levels too high, so such a compound's gap is typically 1 to 2 eV too narrow, and can close.", "With spin–orbit coupling a gap in r²SCAN+rVV10 is usually too narrow, so it needn't be nearer the real one than the gap without."], "structure": {"cell": {"a": 8.068, "b": 15.733, "c": 6.992, "beta": 125.28}, "sites": [["Ag", "4e", 0, 0.1716, 0.25], ["Sb", "4e", 0, 0.6687, 0.25], ["Br", "8f", 0.231, 0.3143, 0.2455], ["Br", "8f", 0.2473, 0.4432, 0.7701]], "relaxed_in": "r²SCAN+rVV10", "before_relaxation": {"source": "a calculated one from the Alexandria database", "space_group": "C2/c", "cell": {"a": 8.268, "b": 17.505, "c": 7.139, "beta": 125.36}, "sites": [["Ag", "4e", 0, 0.1719, 0.25], ["Sb", "4e", 0, 0.6775, 0.25], ["Br", "8f", 0.2297, 0.3041, 0.2401], ["Br", "8f", 0.2404, 0.4257, 0.7628]]}}, "values": {"formation_energy_eV_per_atom": -0.572, "energy_above_hull_meV_per_atom": 15, "cohesive_energy_eV_per_atom": 2.55, "band_gap_eV": 2.25, "gap_is_direct": false, "least_direct_gap_eV": 2.35, "density_g_per_cm3": 5.04, "volume_Å3_per_atom": 30.19, "magnetic_order": "none", "formation_energy_with_spin_orbit_eV_per_atom": -0.564, "band_gap_with_spin_orbit_eV": 2.14, "least_direct_gap_with_spin_orbit_eV": 2.22, "dimensions_of_bonding": 2, "is_polar": false, "nearest_neighbours_Å": {"Sb–Br": 2.6, "Ag–Br": 2.79}, "neighbours": {"Ag": "6 Br (2 at 2.79, 2 at 2.89 and 2 at 2.93 Å) [AgBr₆ octahedron, angles 80 to 99°]", "Sb": "6 Br (2 at 2.60, 2 at 2.84 and 2 at 3.14 Å)", "Br1": "2 Sb at 2.84 and 3.14 Å and 2 Ag at 2.89 and 2.93 Å", "Br2": "1 Sb at 2.60 Å and 1 Ag at 2.79 Å (Sb–Br–Ag 97°)"}, "lowest_mixture_of_other_formulas": [{"formula": "SbBr3", "space_group": "Pnma", "share_of_atoms": 0.667, "formation_energy_eV_per_atom": -0.663, "structure_is_from": "the Materials Project"}, {"formula": "AgBr", "space_group": "Fm-3m", "share_of_atoms": 0.333, "formation_energy_eV_per_atom": -0.436, "structure_is_from": "the Materials Project"}], "energy_above_that_mixture_meV_per_atom": 15}, "notes_on_the_results": {"notes": ["DFT reaches this structure both by itself and after a learned potential has taken the relaxation's first steps. No distortion of lower symmetry was looked for, except any that an order of spins or orbitals brings, so the crystal may be unstable against one.", "Through its 6 Br, Ag shares edges with 2 Ag and 4 Sb, and corners with 2 Sb. Through its 6 Br, Sb shares edges with 4 Ag and 2 Sb, and corners with 2 Ag.", "The strongest bonds, judged by their lengths, form layers, and the shortest contact between those is Br–Br at 3.82 Å.", "No moments survive from a start with parallel spins.", "The band gap is indirect, from the zone-boundary point k = (0, 1, 0) to a point near k = (0.17, 1, −0.31). At their nearest, the two edges' k-points lie 0.28 Å⁻¹ apart. The least direct gap lies at the zone-boundary point k = (0, 1, 0). Here k is in the reciprocal axes of the conventional cell."]}, "run_times": {"relaxation_and_ground_state": ["The learned potential PET-MAD, first guess at the structure, which DFT may not use (12 atoms): 24 s on 4 vCPUs (AMD EPYC).", "r²SCAN+rVV10 single point, 3 runs (12 atoms): from 9 s (16 k-points) to 21 s (36 k-points, spin-polarised) on 4 vCPUs (Intel Xeon), summing to 50 s.", "r²SCAN+rVV10 relaxation, 3 runs (12 atoms): from 6 s (16 k-points, 7 steps) to 16 s (120 k-points, 2 steps) on 16 vCPUs, summing to 30 s.", "r²SCAN+rVV10 relaxation (12 atoms, 16 k-points, 5 steps): 19 s on 4 vCPUs (Intel Xeon).", "r²SCAN+rVV10 single point with band energies, 2 runs (12 atoms, 36 k-points): 6 s (bands at 91 k-points) and 7 s (bands at 26 k-points) on 16 vCPUs.", "r²SCAN+rVV10+SOC single point with band energies, 2 runs (12 atoms, 16 k-points): 6 s (with a search for the band edges over many further k-points) and 17 s (bands at 12 k-points) on 16 vCPUs.", "Together these used 24 vCPU-minutes."]}}